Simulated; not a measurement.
{"formula": "RbGe3As3", "space_group": "Pnma", "property": "self-trapping of a carrier as a small polaron", "of": {"carrier": "hole"}, "method": {"name": "r²SCAN+rVV10 supercell at one k-point, searched from several distortions in PBEsol, with the carrier's self-interaction avoided by taking its energy from an orbital of the distorted, neutral cell and its forces from a run with a twentieth of it", "program": "VASP 6.6.1, with our DFT code for the permittivities", "known_error": "In 34 cases in oxides and halides, of which only three were free holes, it agreed with measurement on whether a carrier traps itself."}, "notes": ["A starting distortion around a single atom was calculated for Ge and As, and for no other element. A lower state may have been missed, since the starting structures covered two of the three sites of As.", "Only a few of the crystal's bonds and sites were distorted, so a trap elsewhere isn't ruled out."], "caution": "The crystal's structure or ground state is in some doubt; see the notes after the results.", "structure": {"cell": {"a": 9.999, "b": 3.823, "c": 19.118}, "sites": [["Rb", "4c", 0.2265, 0.25, 0.0424], ["Ge", "4c", 0.0181, 0.25, 0.6336], ["Ge", "4c", 0.311, 0.25, 0.342], ["Ge", "4c", 0.4117, 0.25, 0.7446], ["As", "4c", 0.0409, 0.25, 0.8663], ["As", "4c", 0.1156, 0.25, 0.4164], ["As", "4c", 0.2406, 0.25, 0.2209]], "relaxed_in": "r²SCAN+rVV10", "starting_structure": "a calculated one from the Materials Project"}, "values": {"trapping_energy_eV": 0.0}, "ground_state": {"method": "r²SCAN+rVV10", "program": "our DFT code", "energy_above_hull_meV_per_atom": 0, "magnetic_order": "none"}, "notes_on_the_results": {"notes": ["The supercell has 84 atoms, and its images lie 10.0 Å apart. In that cell, at one mean-value k-point, away from Γ, VASP relaxed five starting distortions with PBEsol, in which none bound the hole, and then the likeliest of them with r²SCAN+rVV10. In r²SCAN+rVV10, at that k-point, the undistorted cell's highest filled orbital is 49% on Ge, 46% on As and 5% on Rb, counting only what lies within spheres about the atoms.", "No self-trapped hole was found. From the likeliest starting structure it spread too far to count as localised in both functionals, even when the forces that it exerts on the atoms were artificially increased. So the trapping energy is given as 0. A large polaron, wider than the cell, isn't ruled out.", "The remaining notes are on the crystal's structure and ground state.", "At its size, the gap in r²SCAN+rVV10 is typically 20 to 40% too narrow, by our tests, and can be under half the real one."]}, "run_times": {"this_property": ["Our DFT code, r²SCAN single point (28 atoms, 12 k-points): 31 s on 4 vCPUs (Intel Xeon Platinum 8488C).", "Our DFT code, r²SCAN single point (28 atoms, 72 k-points): 12 s on 16 vCPUs (AMD EPYC).", "Our DFT code, r²SCAN single point with band energies (28 atoms, 12 k-points, bands at 46 k-points): 25 s on 16 vCPUs (AMD EPYC).", "Our DFT code, r²SCAN single point with band energies, 2 runs (28 atoms, 12 k-points): 27 s (bands at 15 k-points) and 34 s (bands at 7 k-points) on 4 vCPUs (Intel Xeon 6975P-C).", "Our DFT code, r²SCAN DFPT Γ-point phonons, permittivity and Born charges with their ground state (28 atoms, 32 k-points, 216-point k-mesh for the density and further k-points of its own for the field's response): 5.0 min on 32 vCPUs (AMD EPYC)."]}}